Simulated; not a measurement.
{"formula": "Fe2MnAl", "space_group": "Immm", "property": "Bader charges", "method": {"name": "r²SCAN, with Bader's analysis of the density", "program": "our DFT code", "known_error": "In our tests on over 100 crystals, our DFT code's and VASP's mean charges of an element differed by 0.01 e in the median, and by about 0.3 e at most, in perchlorates, where our DFT code's match a calculation with all the electrons."}, "notes": ["Sites are numbered by element in the order of the structure's list, and are given only where an element's atoms differ by 0.05 e or more.", "A range is over the atoms of one site, which the magnetic order or its distortion makes unlike.", "A Bader charge is not an oxidation state: in a salt it's usually smaller, and in an alloy it also counts how the atoms share the space.", "Our own script averages the atoms' charges, and gives any maximum of the density on a bond between two like atoms of a non-metal or metalloid to those atoms.", "Electrons between the atoms, as in an electride, count as an atom's unless the density has a maximum there.", "The remaining notes are on the crystal's structure and ground state.", "r²SCAN puts the magnetic metals Cr, Fe and Co too low in energy beside many of their compounds, so one that has been made can seem unstable, most of all where that element is among its competing phases.", "r²SCAN can give a metal moments that are too large, or that the real one lacks, and can choose the wrong order."], "caution": "The crystal's structure or ground state is in some doubt; see the notes after the results.", "structure": {"cell": {"a": 3.276, "b": 3.941, "c": 7.814}, "sites": [["Fe", "4i", 0, 0, 0.2459], ["Mn", "2b", 0, 0.5, 0.5], ["Al", "2d", 0.5, 0, 0.5]], "relaxed_in": "r²SCAN", "starting_structure": "a calculated one from the Alexandria database"}, "values": {"mean_charges_e": {"Fe": -0.46, "Mn": -0.2, "Al": 1.11}, "charges_of_unlike_sites_e": {"Fe": {"from": -0.49, "to": -0.42}}, "mean_basin_volumes_Å3": {"Fe": 14.0, "Mn": 13.6, "Al": 8.9}}, "ground_state": {"method": "r²SCAN", "program": "our DFT code", "energy_above_hull_meV_per_atom": 75, "magnetic_order": "antiferromagnetic", "kind_of_order_is_decided_in_this_method": false}, "notes_on_the_results": {"notes": ["The remaining notes are on the crystal's structure and ground state.", "Another structure of this formula, one from the Materials Project in space group F-43m, lies 61 meV per atom below the crystal.", "The magnetic order is undecided, since the lowest states are too close to rank with confidence.", "Against the structure on which the magnetic orders were first compared, the lowest one's relaxation strains the crystal by up to 3.4%."]}, "run_times": {"this_property": ["Our DFT code, r²SCAN single point with Bader charges (8 atoms, 2,160 k-points, spin-polarised): 54 s on 16 vCPUs (Intel Xeon)."]}}